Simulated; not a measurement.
{"formula": "C9H6IN", "space_group": "P2_1/c", "property": "electric field gradients and quadrupole couplings", "method": {"name": "r²SCAN+rVV10", "program": "dft", "known_error": "In our tests on 74 crystals, 83 quadrupole couplings of various elements lay typically 10% from the measured ones, and within 25% four times in five, though small ones can be far off."}, "notes": ["The gradients are for atoms at rest. Vzz is the tensor's principal value of largest size. A coupling is the size of eQVzz/h, for the isotope's tabulated quadrupole moment Q (Stone, IAEA, INDC(NDS)-0833, 2021). A site's number counts its element's sites in the structure's order.", "Spin–orbit coupling is left out, which can move the gradients at and beside I. In our tests it moved some heavy elements' by next to nothing, and Bi's in Bi₂Se₃ by over half.", "Our tests had no ²H, and no ¹⁴N in a molecule. Where water or a CH₃, NH₃ or NH₄ group turns, a measured coupling is an average, and can be far smaller.", "The remaining notes are on the crystal's structure and ground state.", "In a crystal of molecules, the gap in r²SCAN+rVV10 was typically 35 to 45% narrower than by G₀W₀ in our tests."], "caution": "Some of these results are doubtful; see the notes after them.", "structure": {"cell": {"a": 14.077, "b": 4.169, "c": 15.346, "beta": 119.94}, "sites": [["C", "4e", 0.0639, 0.2102, 0.1215], ["C", "4e", 0.0812, 0.1253, 0.2171], ["C", "4e", 0.1401, 0.1101, 0.6122], ["C", "4e", 0.173, 0.2292, 0.3024], ["C", "4e", 0.236, 0.499, 0.1983], ["C", "4e", 0.2517, 0.0792, 0.7956], ["C", "4e", 0.3193, 0.6847, 0.1963], ["C", "4e", 0.4081, 0.7182, 0.7852], ["C", "4e", 0.4141, 0.6954, 0.3765], ["H", "4e", -0.01, 0.1298, 0.0552], ["H", "4e", 0.0214, -0.0225, 0.2229], ["H", "4e", 0.128, 0.0503, 0.5386], ["H", "4e", 0.188, 0.1665, 0.3768], ["H", "4e", 0.4734, 0.5759, 0.787], ["H", "4e", 0.4845, 0.7273, 0.947], ["N", "4e", 0.3398, 0.522, 0.3828], ["I", "4e", 0.3143, 0.6828, 0.5613]], "relaxed_in": "r²SCAN+rVV10", "starting_structure": "a measured one from the Crystallography Open Database"}, "values": {"sites": {"C1": {"Vzz_1e21_V_per_m2": 2.97, "asymmetry": 0.14}, "C2": {"Vzz_1e21_V_per_m2": 3.26, "asymmetry": 0.12}, "C3": {"Vzz_1e21_V_per_m2": 2.84, "asymmetry": 0.32}, "C4": {"Vzz_1e21_V_per_m2": 2.87, "asymmetry": 0.32}, "C5": {"Vzz_1e21_V_per_m2": 2.32, "asymmetry": 0.31}, "C6": {"Vzz_1e21_V_per_m2": 2.45, "asymmetry": 0.81}, "C7": {"Vzz_1e21_V_per_m2": -3.19, "asymmetry": 0.31}, "C8": {"Vzz_1e21_V_per_m2": 2.53, "asymmetry": 0.05}, "C9": {"Vzz_1e21_V_per_m2": 3.3, "asymmetry": 0.4}, "H1": {"Vzz_1e21_V_per_m2": 2.88, "asymmetry": 0.05, "isotope": "2H", "quadrupole_coupling_size_MHz": 0.199, "highest_NQR_line_MHz": 0.152}, "H2": {"Vzz_1e21_V_per_m2": 2.86, "asymmetry": 0.05, "isotope": "2H", "quadrupole_coupling_size_MHz": 0.197, "highest_NQR_line_MHz": 0.151}, "H3": {"Vzz_1e21_V_per_m2": 2.86, "asymmetry": 0.07, "isotope": "2H", "quadrupole_coupling_size_MHz": 0.197, "highest_NQR_line_MHz": 0.151}, "H4": {"Vzz_1e21_V_per_m2": 2.84, "asymmetry": 0.06, "isotope": "2H", "quadrupole_coupling_size_MHz": 0.197, "highest_NQR_line_MHz": 0.15}, "H5": {"Vzz_1e21_V_per_m2": 2.86, "asymmetry": 0.07, "isotope": "2H", "quadrupole_coupling_size_MHz": 0.198, "highest_NQR_line_MHz": 0.152}, "H6": {"Vzz_1e21_V_per_m2": 2.74, "asymmetry": 0.07, "isotope": "2H", "quadrupole_coupling_size_MHz": 0.19, "highest_NQR_line_MHz": 0.145}, "N": {"Vzz_1e21_V_per_m2": -8.73, "asymmetry": 0.23, "isotope": "14N", "quadrupole_coupling_size_MHz": 4.31, "highest_NQR_line_MHz": 3.48}, "I": {"Vzz_1e21_V_per_m2": 113, "asymmetry": 0.1, "Vzz_axis": "towards a neighbouring C", "isotope": "127I", "quadrupole_coupling_size_MHz": 1886, "highest_NQR_line_MHz": 565}}}, "ground_state": {"method": "r²SCAN+rVV10", "program": "dft", "energy_above_hull_meV_per_atom": 277, "magnetic_order": "none"}, "notes_on_the_results": {"notes": ["Among the atoms of I, Vzz lies along 2 different directions.", "By Löwdin's projections, I's p orbital along the axis of Vzz holds 1.06 electrons, and the two across it 1.93 each on average. These counts move charge from anions to cations, so they compare only between sites with like neighbours, and to about 0.03 electron. In our tests such counts followed large changes of a gradient, but not always those of about 10%.", "Where the asymmetry is near 1, Vzz's sign and axis say little.", "The remaining notes are on the crystal's structure and ground state.", "Its volume ends 6% smaller than in the measured structure from which it began. The calculation leaves out thermal and zero-point expansion."]}, "run_times": {"this_property": ["r²SCAN+rVV10 single point with electric field gradients (68 atoms, 56 k-points): 39 s on 16 vCPUs (Intel Xeon).", "r²SCAN+rVV10 single point (68 atoms, 56 k-points): 62 s on 16 vCPUs (Intel Xeon).", "Together these used 27 vCPU-minutes."]}}